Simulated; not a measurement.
{"formula": "Y4Cu3Al", "space_group": "Pmm2", "property": "magnetic ground state among collinear orders", "method": {"name": "r²SCAN", "program": "dft", "known_error": "On metals with no moment on V to Ni or in an f shell in our tests, it told rightly whether a magnet has a net moment or is an antiferromagnet in 4 of 7, gave moments to 7 of 18 that have no magnetic order, and made weak magnets' moments several times too large. Its competing phases and elements may have used any of our builds. Put on one zero, their energies agreed within 0.13 meV per atom in nine of ten, but about one magnetic run in fifty ended in another state."}, "notes": ["The moments are spins alone, and a site's is that within a sphere whose radius is about 0.4 of its atom's shortest bond.", "A label such as Y1 counts that element's sites, in the structure's order.", "The polarisation is averaged over about 0.1 eV."], "caution": "Some of these results are doubtful; see the notes after them.", "structure": {"cell": {"a": 3.803, "b": 4.422, "c": 10.692}, "sites": [["Y", "1a", 0, 0, 0], ["Y", "1b", 0, 0.5, 0.3092], ["Y", "1c", 0.5, 0, 0.5137], ["Y", "1d", 0.5, 0.5, 0.7847], ["Cu", "1a", 0, 0, 0.7155], ["Cu", "1b", 0, 0.5, 0.5851], ["Cu", "1c", 0.5, 0, 0.2198], ["Al", "1d", 0.5, 0.5, 0.0855]], "relaxed_in": "r²SCAN", "starting_structure": "a calculated one from the Alexandria database"}, "values": {"magnetic_order": "ferrimagnetic", "kind_of_order_is_decided_in_this_method": false, "net_moment_μB_per_formula_unit": 0.04, "magnetisation_T": 0.003, "site_moments_μB": {"Y1": -0.08, "Y2": 0.08, "Y3": 0.08, "Y4": -0.07, "Cu1": -0.01, "Cu2": 0.02, "Cu3": 0.02, "Al": 0.01}, "spin_polarisation_at_fermi_level_percent": 5, "list_of_orders": [{"order": "the ground state's order (spins opposed in all of the Y3–Y4 pairs at 3.64 Å, all of the Y1–Y2 pairs at 3.98 Å, none of the Y2–Y2 pairs at 4.42 Å and all of the Y1–Y3 pairs at 5.54 Å)", "energy_meV_per_magnetic_atom": -0.5}, {"order": "parallel spins", "energy_meV_per_magnetic_atom": 0}, {"order": "spins opposed in all of the Y3–Y4 pairs at 3.64 Å, none of the Y1–Y2 pairs at 3.98 Å, none of the Y2–Y2 pairs at 4.42 Å and all of the Y1–Y3 pairs at 5.54 Å", "energy_meV_per_magnetic_atom": 1.6}]}, "ground_state": {"method": "r²SCAN", "program": "dft", "energy_above_hull_meV_per_atom": 42}, "notes_on_the_results": {"notes": ["By their coarse meshes of k-points, the list's energies can be several meV off.", "The magnetic order is undecided, since the lowest states are too close to rank with confidence. One of them has a net moment of 1.0 μB per formula unit, and the values are for another. Spins are opposed in all of the Y3–Y4 pairs at 3.64 Å and in none of the Y1–Y4 pairs at 3.72 Å. Each spin is spread over several atoms or lies between them. The spin density's absolute value adds up to 1.38 μB per formula unit, and the moments within atomic spheres, without their signs, to 0.38. The state that counts as parallel spins has a net moment of 1.01 μB per formula unit, though part of that state's own spin density is opposed, so that its absolute value adds up to 1.33. DFT often gives a metal weak moments that the real one lacks, so this one's may not be real.", "This is the lowest state found from 21 collinear starts. The list's distances and energies, per Y, are from rougher runs with fewer k-points, on the structure relaxed from parallel spins. With the full k-points, and relaxed only where that promised a gain, this state lies 0.4 meV per Y below parallel spins. Relaxing this order promised next to no gain, so its structure is the one to which the parallel start relaxed. Most of the moment lies outside the spheres of the atoms that count as magnetic, so these energies aren't couplings between those atoms' spins. The list leaves out the starts that lost their opposed spins, or that were compared only on other k-points, and some higher states. In the rougher runs, another order lay lower, but it lost its opposed spins with the full k-points, so the pattern of the opposed spins is in doubt. On the structure relaxed from parallel spins, this order lies 0.4 meV per Y below them with the full k-points, and 0.9 below them with a finer mesh."]}}